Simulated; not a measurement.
{"formula": "Nb3In", "space_group": "P4/mmm", "property": "relaxed structure and formation energy", "method": {"name": "r²SCAN", "program": "dft", "known_error": "On alloys and other crystals with few anions or none in our tests, it missed measured formation enthalpies by 0.05 eV per atom and volumes by 1.5% on average. Its competing phases and elements may have used any of our builds. Put on one zero, their energies agreed within 0.13 meV per atom in nine of ten, but about one magnetic run in fifty ended in another state."}, "notes": ["A learned potential took the relaxation's first steps, and DFT finished it. No distortion of lower symmetry was looked for, except any that an order of spins or orbitals brings, so the crystal may be unstable against one.", "The hull is built from a list of measured and predicted phases of these elements, in the same method. Most of those were relaxed by a learned potential and then loosely by DFT, which in a few left the potential's cell as it was.", "In our tests the cohesive energies of 22 transition metals missed by 0.4 eV per atom on average, and a compound carries its elements' errors in proportion.", "The states at the Fermi level are averaged over about 0.1 eV.", "A label such as Nb1 counts that element's sites, in the structure's order.", "The formation energy is relative to bcc Nb and tetragonal In."], "values": {"formation_energy_eV_per_atom": -0.085, "energy_above_hull_meV_per_atom": 0, "cohesive_energy_eV_per_atom": 5.51, "band_gap_eV": 0.0, "states_at_fermi_level_per_eV_per_atom": 0.54, "unenhanced_sommerfeld_coefficient_mJ_per_K2_per_mol_of_atoms": 1.28, "density_g_per_cm3": 8.67, "volume_Å3_per_atom": 18.85, "magnetic_order": "none", "dimensions_of_bonding": 3, "is_polar": false, "nearest_neighbours_Å": {"Nb–Nb": 2.84, "Nb–In": 2.98}, "neighbours": {"Nb1": "12 Nb (8 at 2.84 and 4 at 3.43 Å) and 2 In at 3.20 Å", "Nb2": "10 Nb (5 at 2.84 to 2.93 and 5 at 3.43 to 3.46 Å) and 4 In at 2.98 Å", "In": "10 Nb (8 at 2.98 and 2 at 3.20 Å) and 4 In at 3.43 Å"}, "lowest_mixture_of_other_formulas": [{"formula": "Nb5In", "space_group": "P4/mmm", "share_of_atoms": 0.848, "formation_energy_eV_per_atom": -0.042, "structure_is_from": "Alexandria"}, {"formula": "Nb2In5", "space_group": "P4/mbm", "share_of_atoms": 0.152, "formation_energy_eV_per_atom": -0.135, "structure_is_by_analogy": true}], "energy_above_that_mixture_meV_per_atom": -29}, "measured": ["Measured on Nb3In (Pm-3n): band gap 0 eV (a metal, no gap).", "Measured on Nb3In (Pm-3n): volume 18.64 Å³/atom (diffraction)."], "structure": {"cell": {"a": 3.435, "c": 6.39}, "sites": [["Nb", "1a", 0, 0, 0], ["Nb", "2h", 0.5, 0.5, 0.229], ["In", "1b", 0, 0, 0.5]], "relaxed_in": "r²SCAN", "before_relaxation": {"source": "a calculated one from the Alexandria database", "space_group": "P4/mmm", "cell": {"a": 3.446, "c": 6.427}, "sites": [["Nb", "1a", 0, 0, 0], ["Nb", "2h", 0.5, 0.5, 0.2304], ["In", "1b", 0, 0, 0.5]]}}, "notes_on_the_results": {"notes": ["Another structure of this formula, a measured one (COD 1538629) in space group Pm-3n, lies 33 meV per atom above the crystal.", "The relaxed crystal is itself among the listed phases, one from Alexandria.", "No lower state came from starting with parallel spins."]}, "run_times": {"relaxation_and_ground_state": ["The learned potential PET-MAD, first guess at the structure, which DFT may not use (4 atoms): 12 s on 4 vCPUs (Intel Xeon).", "r²SCAN single point, 4 runs (4 atoms): from 4 s (392 k-points, light settings) to 6 s (392 k-points, spin-polarised, light settings) on 4 vCPUs (AMD EPYC), summing to 20 s.", "r²SCAN relaxation (4 atoms, 486 k-points, 6 steps): 8 s on 4 vCPUs (AMD EPYC).", "r²SCAN relaxation (4 atoms, 2,744 k-points, 5 steps): 8 s on 16 vCPUs (AMD EPYC).", "r²SCAN single point with band energies (4 atoms, 576 k-points, bands at 270 k-points): 8 s on 4 vCPUs (AMD EPYC).", "Together these used 5.3 vCPU-minutes."]}}